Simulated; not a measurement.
{"formula": "Gd4N2SeS2", "space_group": "C2/m", "property": "relaxed structure and formation energy", "method": {"name": "r²SCAN", "program": "dft", "known_error": "On compounds other than oxides and halides in our tests, it missed measured formation enthalpies by 0.06 eV per atom and volumes by 1.6% on average. Its competing phases and elements may have used any of our builds. Put on one zero, their energies agreed within 0.13 meV per atom in nine of ten, but about one magnetic run in fifty ended in another state."}, "notes": ["A learned potential took the relaxation's first steps, and DFT finished it. No distortion of lower symmetry was looked for, except any that an order of spins or orbitals brings, so the crystal may be unstable against one.", "The hull is built from a list of measured and predicted phases of these elements, in the same method. Most of those were relaxed by a learned potential and then loosely by DFT, which in a few left the potential's cell as it was.", "A label such as Gd1 counts that element's sites, in the structure's order.", "Our list of phases has no other structure of this formula, so none was compared.", "The gap in r²SCAN is typically 20 to 30% too narrow, by our tests.", "r²SCAN can choose the wrong magnetic order, or give one to a crystal that really has none."], "caution": "Some of these results are doubtful; see the notes after them.", "values": {"formation_energy_eV_per_atom": -2.107, "energy_above_hull_meV_per_atom": 25, "cohesive_energy_eV_per_atom": 5.9, "band_gap_eV": 1.6, "gap_is_direct": false, "least_direct_gap_eV": 1.67, "density_g_per_cm3": 6.54, "volume_Å3_per_atom": 22.57, "magnetic_order": "antiferromagnetic", "kind_of_order_is_decided_in_this_method": true, "net_moment_μB_per_formula_unit": 0.0, "dimensions_of_bonding": 3, "is_polar": false, "nearest_neighbours_Å": {"Gd–N": 2.17, "Gd–S": 2.75, "Gd–Se": 2.91}, "neighbours": {"Gd1": "3 N (1 at 2.25 and 2 at 2.37 Å), 2 S at 2.97 Å and 1 Se at 2.98 Å", "Gd2": "1 N at 2.17 Å, 3 S (2 at 2.75 and 1 at 3.16 Å) and 2 Se at 2.91 Å [GdNS₃Se₂ octahedron, uneven bonds, angles 80 to 106°]", "N": "4 Gd (1 at 2.17, 1 at 2.25 and 2 at 2.37 Å)", "Se": "6 Gd (4 at 2.91 and 2 at 2.98 Å)", "S": "5 Gd (2 at 2.75, 2 at 2.97 and 1 at 3.16 Å)"}, "shortest_distances_of_other_pairs_Å": {"Gd–Gd": 3.44}, "lowest_mixture_of_other_formulas": [{"formula": "Gd4N2S3", "space_group": "C2/m", "share_of_atoms": 0.5, "formation_energy_eV_per_atom": -2.164, "structure_is_by_analogy": true}, {"formula": "Gd4N2Se2S", "space_group": "C2/m", "share_of_atoms": 0.5, "formation_energy_eV_per_atom": -2.1, "structure_is_from": "our own calculations"}], "energy_above_that_mixture_meV_per_atom": 25}, "structure": {"cell": {"a": 13.138, "b": 3.902, "c": 10.177, "beta": 128.86}, "sites": [["Gd", "4i", 0.2448, 0, 0.3564], ["Gd", "4i", 0.4375, 0, 0.1527], ["N", "4i", 0.3546, 0, 0.6372], ["Se", "2a", 0, 0, 0], ["S", "4i", 0.171, 0, 0.7791]], "relaxed_in": "r²SCAN", "before_relaxation": {"source": "a calculated one, made by putting other elements into a structure from the Materials Project or the Crystallography Open Database and relaxing it with the learned potential PET-OMat", "space_group": "C2/m", "cell": {"a": 13.209, "b": 3.907, "c": 10.162, "beta": 128.83}, "sites": [["Gd", "4i", 0.244, 0, 0.3547], ["Gd", "4i", 0.4373, 0, 0.1535], ["N", "4i", 0.3544, 0, 0.6368], ["Se", "2a", 0, 0, 0], ["S", "4i", 0.1728, 0, 0.781]]}}, "notes_on_the_results": {"notes": ["Through its 3 N, 1 Se and 2 S, Gd1 shares edges with 9 Gd, and corners with 4 Gd (Gd–N/S/Se–Gd 131 to 180°). Through its 1 N, 2 Se and 3 S, Gd2 shares edges with 10 Gd, and corners with 5 Gd (Gd–N/S/Se–Gd 131 to 180°).", "The formation energy is relative to ferromagnetic hcp Gd, N₂ molecules, trigonal Se and orthorhombic S₈.", "In rougher runs, whose k-points may differ, another magnetic order lies only 2.7 meV per Gd above the one that is given, and has a gap in r²SCAN that is about 0.4 eV narrower.", "The band gap is indirect, from the zone-boundary point k = (1, 0, −0.5) to the zone-boundary point k = (1, 0, 0). The least direct gap lies at the zone-boundary point k = (1, 0, −0.5). Here k is in the reciprocal axes of the conventional cell."]}, "run_times": {"relaxation_and_ground_state": ["The learned potential PET-OMat, first guess at the structure, which DFT may not use (9 atoms): 10 s on 4 vCPUs (AMD EPYC).", "r²SCAN single point, 30 runs (spin-polarised): from 12 s (9 atoms, 30 k-points, light settings) to 35 s (18 atoms, 18 k-points, light settings) on 4 vCPUs (Intel Xeon), summing to 11 min.", "r²SCAN single point, 3 runs (9 atoms, 180 k-points, spin-polarised): 11 to 22 s each on 16 vCPUs (Intel Xeon), summing to 47 s.", "r²SCAN relaxation (9 atoms, 48 k-points, spin-polarised, 7 steps): 30 s on 16 vCPUs (Intel Xeon).", "r²SCAN single point with band energies, 2 runs (9 atoms, 180 k-points, spin-polarised): 18 s (bands at 115 k-points) and 39 s (bands at 39 k-points) on 16 vCPUs.", "Together these used 81 vCPU-minutes."]}}